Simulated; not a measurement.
{"subject": "Diffusion of one Zr adatom on bare monoclinic HfO₂(-111)", "series": ["Adatoms on bare monoclinic HfO₂(-111), in which the adatom changes", "Zr adatoms on bare faces of compounds and semiconductors, in which the substrate changes"], "substrate": "The cell has Hf₃₆O₇₂ and one adatom, in 11.87 × 12.09 Å at 114°, and is 24.3 Å high. The slab was cut from the bulk crystal, with 3 trilayers, of which the lowest is held. Its back is bare. Its lattice constants are r²SCAN+rVV10's. The clean slab was relaxed in each semilocal method, also from one random shake, which found nothing lower by over 0.02 eV.", "method": {"r²SCAN+rVV10": "Plane-wave PAW in the DFT code, with a cutoff of 570 eV (the middle of a smooth one), 2 × 2 k-points centred on Γ, Gaussian smearing of 0.01 eV extrapolated to zero, and a dipole correction. Spin is collinear, with a free moment. Each site and saddle is converged to 0.03 eV/Å on DFT's own forces, and each saddle's DFT curvature along its path is negative or nearly zero, unless a doubt says otherwise. Forces had an SCF tolerance of 1e-6 eV an atom, which is looser than the default. Each energy had the default, and the program's search for lower electronic states.", "rev-vdW-DF2": "Converged in the same way in the same cell, with a cutoff of 510 eV. r²SCAN+rVV10's points didn't give its barriers, so it had a search of its own, from those paths.", "PBEsol": "Converged in the same way in the same cell, with a cutoff of 510 eV. Its points began at r²SCAN+rVV10's, and it had no search of its own for other sites or paths.", "HSE06+D3(BJ)": "Single points on r²SCAN+rVV10's structures, at 510 eV, with the search for lower electronic states. D3 has its published weights, under which its coefficients can jump along a path, so the barriers are HSE06's without it. Only each route's highest saddle was repeated.", "search": "The learned potential PET-MAD-S v1.6.0, corrected to this case's 304 r²SCAN+rVV10 points, proposed the structures. From 31 unlike places it found 16 sites and traced 46 paths between sites. Exchange with the surface's atoms isn't covered. Every energy here is DFT's, but which sites a saddle joins, and the stability of each point in other directions, rest on that corrected potential. Routes that stop at a minimum beneath the surface weren't sought.", "left_out": "The energies have no zero-point or thermal part, and no spin–orbit coupling. The cell is neutral, and the surface has no defects but those named."}, "known_errors": ["Against 87 measured barriers on flat faces, mostly of metals, r²SCAN+rVV10's median error is 26% (0.08 eV), more often too high than too low, which misses our mark of 20%. Between cases that share an adatom or a substrate and differ by over 0.1 eV, it has the right order in 169 of 186 pairs, with a mean error of 47% of the mean difference. The measurements have errors too, and those of different laboratories sometimes differ severalfold. Only 9 of them aren't on metals (Ge(001), Si(001), TiO2(110), graphene), and there the median error is 31% (0.09 eV), or 26% in PBEsol.", "Against 26 measured adsorption energies of metal atoms, nearly all on metals, r²SCAN+rVV10's median error is 26% (0.53 eV; always guessing the measured median gives 15%), and it binds too strongly in 21. That misses our mark of 10%.", "A harder search from other starts, begun on another potential, was made for 19 random cases of this sort (4 slower ones, on the less symmetric faces above all, had not ended, and may do worse). It changed 1 of 18 barriers by over 0.03 eV (+0.12 eV), and 3 more had a value in only one of the searches. Rearranged structures are only met by chance, and it met one over 0.1 eV below the usual search's lowest in 4 of those cases. In one its lowest site was 0.1 eV (3%) lower.", "Thicker or wider slabs of this sort weren't tried with an adatom."], "meanings": "An adsorption energy is from the clean slab and the free atom, and is negative where the atom binds. A barrier for hopping is the highest saddle on the lowest route that was found from the adatom's lowest site to a copy of it, less that site's energy. A structure counts as rearranged, and not as a site, if an atom of the slab has left its place, or if the adatom lies over 2 Å below where it would touch the slab from above (by covalent radii).", "doubts": ["Some of these results are doubtful; see the notes after them."], "energies_eV": {"adsorption energy": {"r²SCAN+rVV10": -3.62, "HSE06+D3(BJ)": -3.853}, "adsorption energy in the rearranged structure": {"r²SCAN+rVV10": -3.965}}, "not_found": ["PBEsol lacks a value where a point relaxed away to another place.", "rev-vdW-DF2 has no barrier for hopping in the easiest direction, as its search ended with no route whose site and highest saddle it had both matched to converged ones.", "The barrier for hopping in the easiest direction isn't given in r²SCAN+rVV10, as an earlier round of the search had converged a lower route, and which is right wasn't settled.", "The barrier for hopping in the easiest direction isn't given in HSE06, as an earlier round of the search had converged a lower route, and which is right wasn't settled.", "r²SCAN+rVV10 has no barrier for hopping in any other direction, as it didn't converge on a saddle at the top of the path.", "The adsorption energy isn't given in rev-vdW-DF2. Near r²SCAN+rVV10's site it converged to -4.24 eV, in a structure that its search didn't count as a site, and the lowest one that it did count has -3.65 eV."], "agreement_between_methods": ["The adsorption energy spans 0.233 eV among these 2 methods, or 6% of their mean size.", "They agree on the sign of each energy that more than one of them gives."], "sites_and_saddles_in_r²SCAN+rVV10": {"lowest site": {"nearest_neighbours_A": "1 O at 2.05, 1 O at 2.09, 1 O at 2.54, 1 Hf at 2.84, 1 Hf at 2.88", "height_over_the_clean_slab's_outermost_atom_A": 0.71, "most_displaced_atom_of_the_slab": "O, by 1.38 Å, with its neighbours 1 Zr at 2.05, 1 Hf at 2.10, 1 Hf at 2.30 Å", "adatom's_Bader_charge_e": 0.97, "adatom's_Hirshfeld_moment_muB": 1.14, "cell's_moment_muB": 2.0, "highest_filled_and_lowest_empty_level_at_the_sampled_k_points_from_the_vacuum_eV": {"r²SCAN+rVV10": [-3.43, -2.55], "HSE06+D3(BJ)": [-3.62, -2.15]}, "atoms_around_the_adatom_A": "Zr 0.00 0.00 0.00; O -1.59 1.22 -0.43; O 1.57 1.21 -0.66; O 1.53 -1.30 -1.56; Hf 0.02 2.28 -1.69; Hf -0.54 -2.13 -1.86; Hf 2.70 0.37 -2.18; Hf -2.91 0.65 -1.95; O 1.05 1.35 -3.20; O -2.50 -1.37 -2.54; O -1.71 2.15 -2.89; O -1.77 -3.57 -1.13; O 0.75 -3.73 -1.72"}, "saddle of the hop in the easiest direction, whose barrier isn't given": {"nearest_neighbours_A": "1 O at 1.91, 1 Hf at 3.07, 1 Hf at 3.21", "height_over_the_clean_slab's_outermost_atom_A": 1.28, "most_displaced_atom_of_the_slab": "O, by 0.29 Å", "adatom's_Bader_charge_e": 0.49, "adatom's_Hirshfeld_moment_muB": 0.08, "highest_filled_and_lowest_empty_level_at_the_sampled_k_points_from_the_vacuum_eV": {"r²SCAN+rVV10": [-3.72, -2.17], "HSE06+D3(BJ)": [-3.9, -1.91]}, "adatom's_rough_share_of_the_motion_along_the_path": 0.53, "atoms_around_the_adatom_A": "Zr 0.00 0.00 0.00; O 0.76 0.63 -1.64; Hf -1.31 0.89 -2.63; Hf 1.27 -1.76 -2.37; O -0.72 -1.10 -3.15; O 0.03 -3.28 -1.73; Hf 1.89 2.44 -2.20; O -2.89 -2.17 -1.27; O 3.38 1.52 -1.28; O -3.23 0.33 -2.37; O -0.02 2.40 -3.39; O 3.25 -1.05 -2.37"}, "rearranged structure": {"energy_over_the_lowest_site_eV": -0.345, "nearest_neighbours_A": "1 O at 1.97, 1 O at 2.14, 1 Hf at 2.85, 1 Hf at 3.15, 1 O at 3.29, 1 Hf at 3.36", "height_over_the_clean_slab's_outermost_atom_A": 0.89, "most_displaced_atom_of_the_slab": "O, by 1.77 Å, with its neighbours 1 Hf at 1.96, 1 Zr at 1.97 Å", "adatom's_Bader_charge_e": 0.92, "adatom's_Hirshfeld_moment_muB": 0.08, "highest_filled_and_lowest_empty_level_at_the_sampled_k_points_from_the_vacuum_eV": {"r²SCAN+rVV10": [-4.03, -2.73]}, "atoms_around_the_adatom_A": "Zr 0.00 0.00 0.00; O -1.94 0.22 -0.24; O 1.81 0.74 -0.86; Hf 0.51 1.99 -1.98; Hf -0.06 -2.41 -2.03; O 1.94 -1.69 -2.06; Hf -2.63 0.28 -2.08; O -1.35 1.75 -2.97; O -2.04 -1.68 -2.72; O 1.51 1.01 -3.41; Hf 3.08 -0.01 -2.36; O -0.63 3.73 -1.42"}}, "in_the_other_searches": {"rev-vdW-DF2": {"lowest site": {"nearest_neighbours_A": "1 O at 2.01, 1 O at 2.05, 1 O at 2.30, 1 Hf at 2.79, 1 Hf at 3.00, 1 Hf at 3.34", "size_of_the_adatom's_moment_muB": 0.0}}}, "clean_surface": {"band_edges_on_a_Γ_centred_2x2_mesh_from_the_vacuum_eV": {"r²SCAN+rVV10": [-6.84, -2.36], "HSE06+D3(BJ)": [-7.53, -1.91]}, "the_same_at_the_k_points_of_the_adatom's_runs,_which_can_miss_the_edges": {"r²SCAN+rVV10": [-6.84, -2.36], "HSE06+D3(BJ)": [-7.53, -1.91]}}, "free_atom": {"moment_muB": {"r²SCAN+rVV10": 4.0, "rev-vdW-DF2": 2.0, "PBEsol": 4.0, "HSE06+D3(BJ)": 4.0}, "note": "Each is that method's lowest state, while the real atom has 2 unpaired electrons (by ASE's table)."}, "notes_on_the_results": {"doubts": ["In r²SCAN+rVV10 another search's lowest site relaxed into a rearranged structure, 0.35 eV under its own. So its barriers are those of a metastable adatom.", "r²SCAN+rVV10 converged on a lower minimum than the one given, which the search's last paths don't include, so it may have missed a lower site.", "The search met a structure in which the atom has gone beneath the surface, or displaced or reacted with its atoms, and which is 0.34 eV lower in r²SCAN+rVV10 and 0.59 eV lower in rev-vdW-DF2. So any barriers are those of a metastable adatom, and the barrier to that structure, which wasn't calculated, may be lower.", "In r²SCAN+rVV10 a path between sites that is lower than the hop leads down into a rearranged structure, on the corrected potential. It wasn't counted as a hop, so the atom may well sink or react before it hops, and no rates are given.", "For the saddle of the hop in the easiest direction, the program warned in HSE06+D3(BJ) of uncompensated moments.", "In r²SCAN+rVV10 the spin differs between a site and its saddle. The barrier assumes that it changes freely, and a crossing of the two states elsewhere on the path could lie higher.", "The methods give the adatom unlike spins at its lowest site, with 1.1 μB in r²SCAN+rVV10, 0.0 μB in rev-vdW-DF2, 1.1 μB in PBEsol and 1.2 μB in HSE06+D3(BJ)."]}, "run_times": ["r²SCAN+rVV10 relaxation of a clean slab (108 atoms): 314 s on 16 vCPUs (AMD EPYC).", "search for sites and paths on the learned potential PET-MAD-S v1.6.0 (109 atoms): 3,111 s on 16 vCPUs (AMD EPYC).", "r²SCAN+rVV10 single points that steer the search in the DFT code, 30 runs (109 atoms): 538 to 3,743 s each on 16 vCPUs (AMD EPYC, AMD EPYC 9755, Intel Xeon, Intel Xeon 6975P-C).", "search for sites and paths on the learned potential PET-MAD-S v1.6.0, corrected to the DFT points so far, 17 runs (109 atoms): 3,614 to 15,604 s each on 16 vCPUs (AMD EPYC, Intel Xeon).", "r²SCAN+rVV10 points that settle a minimum, and its search for lower states, in the DFT code, 2 runs (109 atoms): 3,944 to 4,258 s each on 16 vCPUs (Intel Xeon).", "r²SCAN+rVV10 points that settle a saddle, and its search for lower states, in the DFT code, 2 runs (109 atoms): 1,445 to 4,001 s each on 16 vCPUs (AMD EPYC, Intel Xeon).", "r²SCAN+rVV10 points that settle a saddle, and its search for lower states, in the DFT code, 26 runs (109 atoms): 90 to 747 s each on one H100.", "r²SCAN+rVV10 points that settle a minimum, and its search for lower states, in the DFT code, 3 runs (109 atoms): 103 to 180 s each on one H100.", "r²SCAN+rVV10 single points that steer the search in the DFT code, 17 runs (109 atoms): 21 to 53 s each on one H100.", "r²SCAN+rVV10 single point of a clean slab, with the search for lower states, in the DFT code (108 atoms): 227 s on 16 vCPUs (AMD EPYC).", "r²SCAN+rVV10 states of a free atom in the DFT code (1 atoms): 752 s on 8 vCPUs (AMD EPYC).", "r²SCAN+rVV10 single point of a clean slab, for its band edges, in the DFT code (108 atoms): 9 s on one H200.", "r²SCAN+rVV10 single points for the adatom's vibrations in the DFT code, 2 runs (109 atoms): 45 to 50 s each on one H100.", "rev-vdW-DF2 relaxation of a clean slab, 2 runs (108 atoms): 100 to 185 s each on 16 vCPUs (AMD EPYC, Intel Xeon 6975P-C).", "rev-vdW-DF2 single point of a clean slab, with the search for lower states, in the DFT code (108 atoms): 292 s on 16 vCPUs (Intel Xeon).", "rev-vdW-DF2 states of a free atom in the DFT code (1 atoms): 83 s on 8 vCPUs (AMD EPYC).", "rev-vdW-DF2 points that settle a minimum, and its search for lower states, in the DFT code, 6 runs (109 atoms): 68 to 193 s each on one H100.", "rev-vdW-DF2 points that settle a saddle, and its search for lower states, in the DFT code, 7 runs (109 atoms): 79 to 205 s each on one H100.", "rev-vdW-DF2 single points that steer the search in the DFT code, 27 runs (109 atoms): 24 to 44 s each on one H100.", "PBEsol relaxation of a clean slab, 2 runs (108 atoms): 100 to 491 s each on 16 vCPUs (Intel Xeon, Intel Xeon 6975P-C).", "PBEsol single point of a clean slab, with the search for lower states, in the DFT code (108 atoms): 836 s on 16 vCPUs (Intel Xeon).", "PBEsol states of a free atom in the DFT code (1 atoms): 55 s on 8 vCPUs (AMD EPYC).", "PBEsol points that settle a minimum, and its search for lower states, in the DFT code, 3 runs (109 atoms): 52 to 86 s each on one H100.", "PBEsol points that settle a saddle, and its search for lower states, in the DFT code, 4 runs (109 atoms): 62 to 124 s each on one H100.", "PBEsol single points that steer the search in the DFT code, 23 runs (109 atoms): 22 to 40 s each on one H100.", "HSE06+D3(BJ) single point of a clean slab, with the search for lower states, in the DFT code (108 atoms): 1,748 s on 32 vCPUs (AMD EPYC).", "HSE06+D3(BJ) states of a free atom in the DFT code (1 atoms): 553 s on 8 vCPUs (Intel Xeon).", "HSE06+D3(BJ) single point of a clean slab, for its band edges, in the DFT code (108 atoms): 179 s on 32 vCPUs (AMD EPYC).", "HSE06+D3(BJ) single points, with the search for lower states, in the DFT code (109 atoms): 294 s on one H100."]}